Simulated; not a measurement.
{"material": "ZrO2 with Ba on 6.25% of the cation sites and Ta on 12.5% of the cation sites, stress-free", "series": ["Fluorite oxides with 2 Ba on cation sites and 4 Ta on cation sites, in a cell of 32 formula units, stress-free: the host changes", "ZrO2 with 2 X on cation sites and 4 Ta on cation sites, in a cell of 32 formula units, stress-free: the element X changes", "ZrO2 with n Ba on cation sites and 2n Ta on cation sites, in a cell of 32 formula units, stress-free: the number n changes"], "method": "Plane-wave PAW DFT in our DFT code, with static nuclei, in a neutral periodic cell of 32 formula units, Zr26Ta4Ba2O64. Structures were searched with the learned potential PET-MAD, which also proposed the steps, and relaxed on r²SCAN+rVV10's forces at the k-point (¼, ¼, ¼). Values in r²SCAN, PBEsol and LDA are each relaxed again in that functional, on its own lattice, and HSE06's are single points on the r²SCAN+rVV10 structures. Energies, gaps and charges are taken on four k-points that include Γ, after a search for lower electronic states, which also tries spin in the main method, and in the others if the gap is narrow. A gap is between the last filled and the first empty level there, a defect's included. The smooth cutoff is centred at 570 eV, or 510 eV in HSE06. The cell's edges are free and its angles held, but for the monoclinic phase's own. The polar phase's long axis is a, its polar and spacer layers alternate along b, and its polar axis is c. Space groups are those of the pure oxides. Each phase was tested for a plateau by relaxing its atoms further, towards 0.001 eV/Å, and then its cell if they moved, and any fall of over 0.5 meV per formula unit was kept. The cations are in one fixed quasi-random arrangement. Coordinations are Hoppe's effective ones, with their weighted bond lengths. The search for the tetragonal phase leans against forms in which Hf and Zr lose their eighth bond, and of two searches for a sevenfold phase, one that keeps it whole is preferred to one that half collapses. Two cells' levels are lined up by the mean electrostatic potential at their O atoms. There is no vibrational, surface or interface energy.", "known_errors": ["The checks against measurements give mean differences, for r²SCAN+rVV10 unless another method is named. Our marks were set beforehand. A value's is in brackets, and changes between compositions or stresses have to be within 50% of their size, with 80% going the right way.", "The polar phase's lattice constants, against measured ones of HfO2 with Ce, Y or Zr and of ZrO2: 0.6% off on 16 values (mark 1%). This met our marks.", "The HSE06 gap, against a film of Hf0.5Zr0.5O2: 6% too high on 1 value (mark 10%). This met our marks.", "The tetragonal phase's energy over the monoclinic's at 0 K, against the heats of that change in hot HfO2 and ZrO2: 28% too high on 2 values (mark 30%); the change is 98% off. This missed our marks.", "Whether the dopants with which one lab found a high remanent polarisation (Y, La, Sr, Ba, Nd, Sm and Er) favour polar over monoclinic HfO2, at 6.25%, more than those with a low one (Al, Ga, In, Mg, Co and Ni): 42 of 42 pairs go the right way. This met our marks. The order within either group wasn't tested.", "Which way HfO2's phases move with more Y, Sr, Ba, Mg or Ce, against experiment: 5 of 6 go the right way. This met our marks. The wrong one is Mg's.", "Other dopants weren't checked, nor the effects of vacancies or strain.", "VASP's r²SCAN+rVV10 differs by 6% on 23 energies (of 36 meV per formula unit on average).", "In undoped crystals, on 33 energies (of 47 meV per formula unit on average), the differences from the RPA are 6% for r²SCAN+rVV10, 33% for r²SCAN, 13% for PBEsol, 35% for LDA and 50% for HSE06.", "A doped cell's stress-free phases are searched twice, the second time harder. So a lower form may remain.", "Another quasi-random arrangement of the dopants changed 84 energies between phases by 24% on average, and 28 meV per formula unit at most."], "doubts": ["Some of these results are doubtful; see the notes after them."], "energy_over_the_polar_phase_meV_per_formula_unit": {"monoclinic (P2₁/c)": {"r²SCAN+rVV10": -38.6, "r²SCAN": -55.2, "PBEsol": -55.0, "LDA": -42.0, "HSE06": -69.6, "methods_agree_on_the_sign": "yes"}, "antipolar orthorhombic (Pbca)": {"r²SCAN+rVV10": -15.3, "r²SCAN": -10.8, "PBEsol": -12.5, "LDA": -15.3, "HSE06": -8.8, "methods_agree_on_the_sign": "yes"}, "tetragonal (P4₂/nmc)": {"r²SCAN+rVV10": -15.9, "r²SCAN": -17.4, "PBEsol": -15.3, "LDA": -17.7, "HSE06": -19.5, "methods_agree_on_the_sign": "yes"}, "non-polar orthorhombic (Pbcn)": {"r²SCAN+rVV10": 17.1, "r²SCAN": -14.6, "PBEsol": 17.7, "HSE06": -35.2, "methods_agree_on_the_sign": "no among these, but there is no value in LDA"}}, "lowest_of_these": {"r²SCAN+rVV10": "monoclinic", "r²SCAN": "monoclinic", "PBEsol": "monoclinic", "LDA": "monoclinic", "HSE06": "monoclinic"}, "r²SCAN+rVV10_over_the_polar_phase_in_two_other_quasi_random_arrangements_searched_once_meV_per_formula_unit": [{"monoclinic": -15.7, "antipolar": -12.8, "tetragonal": 9.2}, {"antipolar": -12.8, "tetragonal": -2.6}], "changes": {"from": "ZrO2, stress-free", "the monoclinic (P2₁/c) phase's energy over the polar phase's, in meV per formula unit": {"r²SCAN+rVV10": -4.4, "r²SCAN": -4.8, "PBEsol": -2.3, "LDA": -2.5, "HSE06": -6.9, "methods_agree_on_the_sign": "yes"}, "the antipolar orthorhombic (Pbca) phase's energy over the polar phase's, in meV per formula unit": {"r²SCAN+rVV10": -1.5, "r²SCAN": -0.8, "PBEsol": -1.3, "LDA": -2.1, "HSE06": -1.4, "methods_agree_on_the_sign": "too close to tell"}, "the tetragonal (P4₂/nmc) phase's energy over the polar phase's, in meV per formula unit": {"r²SCAN+rVV10": -42.7, "r²SCAN": -47.8, "PBEsol": -41.3, "LDA": -27.8, "HSE06": -51.2, "methods_agree_on_the_sign": "yes"}, "the polar phase's gap, in eV": {"r²SCAN+rVV10": -0.87, "r²SCAN": -0.81, "PBEsol": -0.78, "LDA": -0.91, "HSE06": -0.92, "methods_agree_on_the_sign": "yes"}, "the polar phase's last filled and first empty levels, in eV": {"HSE06": [0.55, -0.37]}}, "phases": {"polar orthorhombic (Pca2₁)": {"search": "PET-MAD relaxed 51 starts, of which 51 kept this phase, and r²SCAN+rVV10 refined 2.", "r²SCAN+rVV10": {"a_b_c_A": [5.304, 5.098, 5.102], "volume_per_cation_site_A3": 34.49, "by_element": {"Ta": {"coordination": 6.5, "bond_A": 2.042, "bader_charge_e": 3.03}, "Zr": {"coordination": 6.6, "bond_A": 2.146, "bader_charge_e": 2.68}, "Ba": {"coordination": 6.8, "bond_A": 2.515, "bader_charge_e": 1.53}, "O": {"coordination": 3.2, "bond_A": 2.13, "bader_charge_e": -1.33}}, "mean_anion_shifts_from_fluorite_A": {"tetragonal_along_a": 0.372, "polar_along_c": 0.299, "antipolar_along_c": 0.301}, "rms_shift_from_the_pure_phase_A": 0.19}, "r²SCAN": {"a_b_c_A": [5.326, 5.112, 5.121]}, "PBEsol": {"a_b_c_A": [5.289, 5.089, 5.092]}, "LDA": {"a_b_c_A": [5.242, 5.052, 5.049]}, "gap_eV": {"r²SCAN+rVV10": 3.53, "r²SCAN": 3.59, "PBEsol": 3.09, "LDA": 2.99, "HSE06": 4.6}}, "monoclinic (P2₁/c)": {"search": "PET-MAD relaxed 67 starts, of which 67 kept this phase, and r²SCAN+rVV10 refined 5.", "r²SCAN+rVV10": {"a_b_c_A": [5.316, 5.179, 5.236], "angles_deg": [90.0, 90.0, 98.4], "volume_per_cation_site_A3": 35.65, "by_element": {"Ta": {"coordination": 6.3, "bond_A": 2.034, "bader_charge_e": 3.01}, "Zr": {"coordination": 6.6, "bond_A": 2.141, "bader_charge_e": 2.68}, "Ba": {"coordination": 6.8, "bond_A": 2.501, "bader_charge_e": 1.54}, "O": {"coordination": 3.2, "bond_A": 2.128, "bader_charge_e": -1.33}}}, "r²SCAN": {"a_b_c_A": [5.364, 5.208, 5.23], "angles_deg": [90.0, 90.0, 98.6]}, "PBEsol": {"a_b_c_A": [5.311, 5.174, 5.226], "angles_deg": [90.0, 90.0, 98.9]}, "LDA": {"a_b_c_A": [5.244, 5.124, 5.199], "angles_deg": [90.0, 90.0, 98.8]}, "gap_eV": {"r²SCAN+rVV10": 3.64, "r²SCAN": 3.66, "PBEsol": 3.16, "LDA": 3.14, "HSE06": 4.73}, "last_filled_and_first_empty_levels'_shifts_from_the_polar_phase_eV": {"HSE06": [-0.16, -0.03]}}, "antipolar orthorhombic (Pbca)": {"search": "PET-MAD relaxed 51 starts, of which 51 kept this phase, and r²SCAN+rVV10 refined 2.", "r²SCAN+rVV10": {"a_b_c_A": [5.289, 5.061, 5.113], "volume_per_cation_site_A3": 34.21, "by_element": {"Ta": {"coordination": 6.4, "bond_A": 2.039, "bader_charge_e": 3.02}, "Zr": {"coordination": 6.7, "bond_A": 2.151, "bader_charge_e": 2.68}, "Ba": {"coordination": 7.0, "bond_A": 2.518, "bader_charge_e": 1.54}, "O": {"coordination": 3.2, "bond_A": 2.133, "bader_charge_e": -1.33}}}, "r²SCAN": {"a_b_c_A": [5.298, 5.076, 5.13]}, "PBEsol": {"a_b_c_A": [5.276, 5.053, 5.101]}, "LDA": {"a_b_c_A": [5.237, 5.016, 5.057]}, "gap_eV": {"r²SCAN+rVV10": 3.34, "r²SCAN": 3.35, "PBEsol": 2.88, "LDA": 2.85, "HSE06": 4.41}, "last_filled_and_first_empty_levels'_shifts_from_the_polar_phase_eV": {"HSE06": [0.05, -0.14]}}, "tetragonal (P4₂/nmc)": {"search": "PET-MAD relaxed 59 starts, of which 59 kept this phase, and r²SCAN+rVV10 refined 6.", "r²SCAN+rVV10": {"a_b_c_A": [5.191, 5.151, 5.184], "volume_per_cation_site_A3": 34.65, "by_element": {"Ta": {"coordination": 6.2, "bond_A": 2.016, "bader_charge_e": 3.03}, "Zr": {"coordination": 6.5, "bond_A": 2.147, "bader_charge_e": 2.69}, "Ba": {"coordination": 7.9, "bond_A": 2.591, "bader_charge_e": 1.55}, "O": {"coordination": 3.1, "bond_A": 2.13, "bader_charge_e": -1.33}}, "rms_shift_from_the_pure_phase_A": 0.41, "share_of_Hf_and_Zr_with_eight_bonds_of_those_that_vacancies_allow": 0.27}, "r²SCAN": {"a_b_c_A": [5.209, 5.163, 5.194]}, "PBEsol": {"a_b_c_A": [5.176, 5.141, 5.172]}, "LDA": {"a_b_c_A": [5.129, 5.1, 5.133]}, "gap_eV": {"r²SCAN+rVV10": 3.91, "r²SCAN": 3.93, "PBEsol": 3.45, "LDA": 3.44, "HSE06": 5.0}, "last_filled_and_first_empty_levels'_shifts_from_the_polar_phase_eV": {"HSE06": [-0.32, 0.08]}}, "non-polar orthorhombic (Pbcn)": {"search": "PET-MAD relaxed 51 starts, of which 51 kept this phase, and r²SCAN+rVV10 refined 3.", "r²SCAN+rVV10": {"a_b_c_A": [5.63, 5.011, 5.225], "volume_per_cation_site_A3": 36.85, "by_element": {"Ta": {"coordination": 5.6, "bond_A": 1.988, "bader_charge_e": 3.03}, "Zr": {"coordination": 5.8, "bond_A": 2.103, "bader_charge_e": 2.69}, "Ba": {"coordination": 7.3, "bond_A": 2.58, "bader_charge_e": 1.57}, "O": {"coordination": 2.7, "bond_A": 2.084, "bader_charge_e": -1.33}}}, "r²SCAN": {"a_b_c_A": [5.7, 4.998, 5.259]}, "PBEsol": {"a_b_c_A": [5.642, 4.993, 5.223]}, "gap_eV": {"r²SCAN+rVV10": 4.14, "r²SCAN": 4.14, "PBEsol": 3.65, "HSE06": 5.23}, "last_filled_and_first_empty_levels'_shifts_from_the_polar_phase_eV": {"HSE06": [-0.54, 0.1]}}}, "r²SCAN+rVV10_structure_of_the_polar_phase": {"cell_A": [[10.608, 0.0, 0.0], [0.0, 10.196, 0.0], [0.0, 0.0, 10.204]], "fractional_positions": {"Ta": "0.0124 0.0097 0.0024; 0.5195 0.5129 0.5032; 0.4760 0.7439 0.7517; 0.7308 0.5182 0.2419", "Zr": "0.0157 0.0053 0.4986; 0.9852 0.2386 0.2522; 0.9795 0.2417 0.7498; 0.0110 0.5064 0.9981; 0.0151 0.5055 0.5024; 0.9861 0.7381 0.2476; 0.9879 0.7390 0.7474; 0.2376 0.0167 0.2487; 0.2337 0.0078 0.7531; 0.2603 0.2337 0.0037; 0.2655 0.2370 0.5087; 0.2298 0.5049 0.7553; 0.2583 0.7453 0.0079; 0.2627 0.7426 0.4983; 0.5167 0.0075 0.9976; 0.5125 0.0089 0.4999; 0.4817 0.2431 0.7534; 0.5155 0.5192 0.9942; 0.4871 0.7486 0.2553; 0.7384 0.0003 0.2529; 0.7344 0.0063 0.7491; 0.7625 0.2409 0.9959; 0.7645 0.2372 0.4980; 0.7343 0.5076 0.7490; 0.7682 0.7480 0.9960; 0.7669 0.7399 0.4986", "Ba": "0.2506 0.4941 0.2450; 0.4998 0.2509 0.2437", "O": "0.1204 0.1275 0.1149; 0.1146 0.1428 0.3757; 0.1326 0.1420 0.6297; 0.1042 0.1341 0.8767; 0.0361 0.4010 0.1683; 0.1723 0.4007 0.4677; 0.0554 0.4142 0.6969; 0.1808 0.4104 0.9400; 0.1136 0.6563 0.1139; 0.1069 0.6484 0.3847; 0.1369 0.6415 0.6282; 0.1134 0.6438 0.8732; 0.0589 0.9112 0.1711; 0.1785 0.9075 0.4318; 0.0679 0.9063 0.6791; 0.1794 0.9151 0.9348; 0.3719 0.0670 0.1087; 0.3630 0.0978 0.3887; 0.3850 0.1038 0.6315; 0.3658 0.1092 0.8714; 0.2754 0.2725 0.1889; 0.4253 0.3597 0.4686; 0.3098 0.3326 0.7021; 0.4336 0.3433 0.9494; 0.4020 0.6385 0.1091; 0.3899 0.6112 0.3985; 0.3937 0.6074 0.6354; 0.3599 0.6120 0.8735; 0.3044 0.8322 0.1967; 0.4288 0.8445 0.4336; 0.3164 0.8357 0.6833; 0.4302 0.8427 0.9128; 0.6546 0.1180 0.1122; 0.6331 0.1268 0.3896; 0.6304 0.1392 0.6315; 0.6153 0.1484 0.8757; 0.5632 0.4633 0.1828; 0.6715 0.4111 0.4262; 0.5632 0.4152 0.6795; 0.6816 0.4152 0.9283; 0.6488 0.6606 0.1241; 0.6213 0.6373 0.3733; 0.6308 0.6414 0.6209; 0.6075 0.6528 0.8649; 0.5650 0.9079 0.1782; 0.6750 0.8937 0.4241; 0.5626 0.8942 0.6820; 0.6828 0.9070 0.9221; 0.8901 0.1104 0.1191; 0.8696 0.1021 0.3730; 0.8814 0.1064 0.6239; 0.8653 0.0988 0.8771; 0.7880 0.3458 0.1865; 0.9256 0.3392 0.4299; 0.8097 0.3389 0.6795; 0.9250 0.3382 0.9260; 0.8734 0.5974 0.1274; 0.8580 0.6018 0.3702; 0.8835 0.6061 0.6250; 0.8628 0.6123 0.8741; 0.8219 0.8411 0.1739; 0.9281 0.8415 0.4274; 0.8167 0.8407 0.6790; 0.9393 0.8486 0.9318"}}, "notes_on_the_results": {"doubts": ["The cell that is listed as tetragonal is so only on average. It has distorted with the cell's own period, and only 27% of the Hf and Zr that could have eight bonds keep them. An undistorted tetragonal phase would lie higher.", "In LDA, the Pbcn phase relaxed to a structure nearer to the tetragonal phase. It ended 0.29 Å rms from the pure tetragonal phase, with 1 atom over 0.7 Å from its sites, and 12% of the way to the antipolar phase."]}, "run_times": ["one phase's search with PET-MAD, and its r²SCAN+rVV10 relaxations in our DFT code, 20 runs (96 atoms): 143 to 1,599 s each on 8 vCPUs (AMD EPYC, AMD EPYC 9755, Intel Xeon, Intel Xeon 6975P-C).", "tighter r²SCAN+rVV10 relaxations of the phases in our DFT code, 12 runs (96 atoms): 58 to 90 s each on 8 vCPUs (AMD EPYC 9755, Intel Xeon 6975P-C).", "r²SCAN+rVV10 single points in our DFT code, with a search for lower electronic states and Bader charges (96 atoms): 1,736 s on 8 vCPUs (AMD EPYC 9755).", "the phases, bands and saddle relaxed again in r²SCAN, in our DFT code, with steps from PET-MAD (96 atoms): 2,816 s on 8 vCPUs (AMD EPYC 9755).", "tighter r²SCAN relaxations of the phases in our DFT code (96 atoms): 286 s on 8 vCPUs (AMD EPYC 9755).", "r²SCAN single points in our DFT code, with a search for lower electronic states (96 atoms): 974 s on 8 vCPUs (AMD EPYC 9755).", "the phases, bands and saddle relaxed again in PBEsol, in our DFT code, with steps from PET-MAD (96 atoms): 1,335 s on 8 vCPUs (AMD EPYC 9755).", "tighter PBEsol relaxations of the phases in our DFT code (96 atoms): 265 s on 8 vCPUs (AMD EPYC 9755).", "PBEsol single points in our DFT code, with a search for lower electronic states (96 atoms): 243 s on 8 vCPUs (AMD EPYC 9755).", "the phases, bands and saddle relaxed again in LDA, in our DFT code, with steps from PET-MAD (96 atoms): 2,402 s on 8 vCPUs (AMD EPYC 9755).", "tighter LDA relaxations of the phases in our DFT code (96 atoms): 177 s on 8 vCPUs (AMD EPYC 9755).", "LDA single points in our DFT code, with a search for lower electronic states (96 atoms): 163 s on 8 vCPUs (AMD EPYC 9755).", "HSE06 single points in our DFT code, with a search for lower electronic states (96 atoms): 69 s on one H100.", "r²SCAN+rVV10 single points in our DFT code, with a search for lower electronic states, 2 runs (96 atoms): 163 to 205 s each on 8 vCPUs (AMD EPYC 9755)."]}